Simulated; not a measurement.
{"formula": "CdZnTe2", "space_group": "R3m", "property": "point defect", "of": {"defect": "Ho on Cd's site"}, "method": {"name": "r²SCAN+rVV10 supercell at one k-point, searched from several starting structures in PBEsol, corrected for its size, and set against HSE06's band edges, with the 4f electrons of Ho held in the core, as many as Ho³⁺ has", "program": "VASP 6.6.1, with our DFT code for the band edges and the permittivity, and pydefect 0.10.1 for the correction", "known_error": "This sort of defect wasn't checked systematically, but donors' levels deeper than 0.1 eV were 0.4 eV from measured ones on average, and anion vacancies' 0.6 eV; any level at which the 4f shell of Ho gains or loses an electron is missing, and so is any charge that needs one; formation energies were 0.5 eV off for Schottky and Frenkel pairs, nearly all in halides, and a like calculation of neutral oxygen vacancies was 0.8 eV off."}, "notes": ["Charges from +1 to −1 were calculated, in a supercell of 48 atoms whose images lie 11.8 Å apart. There, at one mean-value k-point, away from Γ, VASP relaxed 13 defect structures with PBEsol, and then, with r²SCAN+rVV10, the best at each charge that the defect held. A relaxation stops, often at its first step in the second functional, once it is predicted to gain under 4 meV more in the first or 8 meV in the second, and that gain is counted. One that runs out of steps may have up to 50 meV left. The size correction (after Kumagai and Oba) uses a static permittivity of 10.5 to 10.7 by axis.", "The 4f electrons of Ho are held in the core, so any band edge, level or trapping that they would bring is left out.", "Only the nearest neighbours are listed, so longer bonds may be left out.", "The remaining notes are on the crystal's structure and ground state.", "The gap in r²SCAN+rVV10 is typically 20 to 30% too narrow, by our tests.", "With spin–orbit coupling a gap in r²SCAN+rVV10 is usually too narrow, so it needn't be nearer the real one than the gap without."], "values": {"host_band_gap_eV": 1.69, "stable_charges": [1, 0], "transition_levels": [{"charges": "+1/0", "above_valence_band_eV": 1.67, "below_conduction_band_eV": 0.02, "kind": "shallow donor"}], "formation_energy_with_fermi_level_at_valence_band_top_eV": {"+1": 0.33, "0": 2.0, "-1": 3.8}, "formation_energy_with_fermi_level_in_mid_gap_eV": 1.17, "growth_for_these_energies": {"favours_the_defect": "most", "chemical_potentials_from_elements_at_0_K_eV": {"Ho": -2.6, "Cd": 0.0}, "in_equilibrium_with": ["the phases into which the crystal would decompose, in its place", "elemental Cd", "solid CdTe from the Materials Project", "solid Ho₂Te₃ from the Materials Project"]}}, "structure": {"cell": {"a": 4.446, "c": 21.933}, "sites": [["Cd", "3a", 0, 0, 0], ["Zn", "3a", 0, 0, 0.4977], ["Te", "3a", 0, 0, 0.128], ["Te", "3a", 0, 0, 0.6176]], "relaxed_in": "r²SCAN+rVV10", "starting_structure": "a calculated one from the Alexandria database"}, "ground_state": {"method": "r²SCAN+rVV10", "program": "our DFT code", "energy_above_hull_meV_per_atom": 21, "magnetic_order": "none"}, "notes_on_the_results": {"notes": ["Aligned by the mean electrostatic potential, HSE06's valence-band top lies 0.23 eV below r²SCAN+rVV10's, and its conduction-band bottom 0.22 eV above r²SCAN+rVV10's, whose gap is 1.23 eV with the supercell's settings. These values leave out spin–orbit coupling, which narrows the ground state's gap by 0.27 eV. Unless it is said below, a deep level stays put while those edges move, so its depth changes by that edge's shift.", "The level (+1/0) is shallow: no deeper state of its electron was found by a search that began in PBEsol, and a hydrogen-like model with a calculated band mass of 0.12 free-electron masses binds it by roughly 0.015 eV. No negative state was found to be stable in the gap (though the crossing (+1/−1) lies only 0.05 eV inside the conduction band).", "At a charge of +1, it has 4 Te at 2.88 to 2.92 Å, where Cd had 4 Te at 2.79 Å.", "At a charge of −1 it or the atoms near it can rearrange, but the best such structure that was found misses being stable by 0.11 eV where it comes nearest: it has 1 Zn at 2.87 Å and 4 Te at 2.90 to 3.05 Å, where Cd had 4 Te at 2.79 Å, and lies 0.4 Å off the site, and one Zn atom has moved 1.6 Å towards the defect's site.", "These energies put the crystal 21 meV per atom above its competing phases of other formulas, which is within the functional's error, so it is taken as level with them, which narrows the chemical potentials' range or fixes them.", "The remaining notes are on the crystal's structure and ground state.", "Another structure of this formula, one from the Materials Project in space group I-42d, lies 18 meV per atom below the crystal."]}, "run_times": {"this_property": ["Our DFT code, r²SCAN single point, 2 runs (4 atoms): 6 s (108 k-points) and 7 s (338 k-points) on 4 vCPUs (AMD EPYC).", "Our DFT code, r²SCAN single point with band energies, 3 runs (4 atoms): from 4 s (108 k-points, bands at 3 k-points) to 15 s (196 k-points, bands at 4 k-points) on 4 vCPUs (AMD EPYC), summing to 27 s.", "Our DFT code, HSE06 single point (4 atoms, 108 k-points): 17 s on 16 vCPUs (AMD EPYC).", "Our DFT code, r²SCAN DFPT Γ-point phonons, permittivity and Born charges with their ground state (4 atoms, 196 k-points, 784-point k-mesh for the density and further k-points of its own for the field's response): 33 s on 16 vCPUs (AMD EPYC).", "pydefect, finite-size charge corrections, 12 runs: 2 to 3 s each on 4 vCPUs (AMD EPYC), summing to 34 s.", "Its runs, timed or not, include those on the perfect crystal, and any on an element, but not those behind its hull of competing phases."]}}